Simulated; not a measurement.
{"formula": "Ca2(HF)2(AsF6)(HF2)2F", "space_group": "P4_322", "property": "relaxed structure and formation energy", "method": {"name": "r²SCAN", "program": "dft", "known_error": "On oxides and halides in our tests, it missed measured formation enthalpies by 0.07 eV per atom and volumes by 1% on average. Its competing phases and elements may have used any of our builds. Put on one zero, their energies agreed within 0.13 meV per atom in nine of ten, but about one magnetic run in fifty ended in another state."}, "notes": ["The hull is built from a list of measured and predicted phases of these elements, in the same method. Most of those were relaxed by a learned potential and then loosely by DFT, which in a few left the potential's cell as it was.", "The formation energy leaves out zero-point energy, which matters with so much hydrogen.", "A label such as H1 counts that element's sites, in the structure's order.", "The formation energy is relative to fcc Ca, black As (not its usual form), H₂ molecules and F₂ molecules.", "Our list of phases has no other structure of this formula, so none was compared.", "The gap of a halide in r²SCAN is typically 25 to 35% too narrow, by our tests."], "values": {"formation_energy_eV_per_atom": -2.654, "energy_above_hull_meV_per_atom": 0, "cohesive_energy_eV_per_atom": 4.04, "band_gap_eV": 6.44, "gap_is_direct": true, "least_direct_gap_eV": 6.44, "density_g_per_cm3": 3.02, "volume_Å3_per_atom": 11.18, "magnetic_order": "none", "dimensions_of_bonding": 3, "is_polar": false, "nearest_neighbours_Å": {"H–F": 0.98, "As–F": 1.73, "Ca–F": 2.31}, "neighbours": {"Ca": "9 F at 2.31 to 2.60 Å", "As": "6 F (4 at 1.73 and 2 at 1.74 Å) [AsF₆ octahedron]", "H1": "2 F at 1.11 and 1.17 Å (177° apart)", "H2": "1 F at 0.98 Å, facing 1 F at 1.42 Å (F–H···F 179°)", "F1": "2 H at 1.42 Å (bonded to other atoms) and 2 Ca at 2.39 Å (Ca–F–Ca 100°)", "F2, F3 and F5": "1 As at 1.73 to 1.74 Å and 1 Ca at 2.41 to 2.60 Å", "F4 and F6": "1 H at 1.11 to 1.17 Å and 2 Ca at 2.34 to 2.40 Å (Ca–F–Ca 101 to 112°)", "F7": "1 H at 0.98 Å and 1 Ca at 2.31 Å"}, "shortest_distances_of_other_pairs_Å": {"Ca–Ca": 3.68}, "lowest_mixture_of_other_formulas": [{"formula": "Ca(HF2)2", "space_group": "Fddd", "share_of_atoms": 0.525, "formation_energy_eV_per_atom": -2.798, "structure_is_from": "the Materials Project"}, {"formula": "Ca(HF)2(AsF6)2", "space_group": "P2_1/c", "share_of_atoms": 0.475, "formation_energy_eV_per_atom": -2.491, "structure_is_by_analogy": true}], "energy_above_that_mixture_meV_per_atom": -2}, "measured": ["Measured at an unlisted temperature: a = 7.147 Å and c = 17.548 Å (Tramšek et al., Journal of Fluorine Chemistry 126, 1088, 2005; COD 1535562). The relaxed volume is 0.2% smaller. In the measured cell, the relaxed fractional coordinates put every atom but H within 0.05 Å of its measured place, and every H within 0.16 Å. A measured place of H is often rough, above all where it was found with X-rays, which hardly see H and put it too near the atom that it is bonded to.", "Measured: volume 11.20 Å³/atom (diffraction)."], "structure": {"cell": {"a": 7.151, "c": 17.485}, "sites": [["Ca", "8d", 0.259, 0.2719, 0.4634], ["As", "4a", 0, 0.2207, 0], ["H", "8d", 0.1101, 0.3677, 0.6268], ["H", "8d", 0.3842, 0.462, 0.3098], ["F", "4b", 0.5, 0.5137, 0], ["F", "8d", 0.0479, 0.1692, 0.2378], ["F", "8d", 0.0491, 0.2211, 0.9031], ["F", "8d", 0.0558, 0.2949, 0.5714], ["F", "8d", 0.1679, 0.3912, 0.0153], ["F", "8d", 0.1687, 0.4367, 0.6784], ["F", "8d", 0.2923, 0.437, 0.3504]], "relaxed_in": "r²SCAN", "before_relaxation": {"source": "a measured one from the Crystallography Open Database", "space_group": "P4_322", "cell": {"a": 7.147, "c": 17.548}, "sites": [["Ca", "8d", 0.2599, 0.2722, 0.4636], ["As", "4a", 0, 0.2188, 0], ["H", "8d", 0.123, 0.375, 0.633], ["H", "8d", 0.376, 0.472, 0.314], ["F", "4b", 0.5, 0.5136, 0], ["F", "8d", 0.0468, 0.1667, 0.2362], ["F", "8d", 0.0534, 0.2188, 0.9048], ["F", "8d", 0.0558, 0.2966, 0.5711], ["F", "8d", 0.1658, 0.3879, 0.0162], ["F", "8d", 0.167, 0.4381, 0.6787], ["F", "8d", 0.2907, 0.4379, 0.3507]]}}, "notes_on_the_results": {"notes": ["DFT reaches this structure both by itself and after a learned potential has taken the relaxation's first steps. No distortion of lower symmetry was looked for, except any that an order of spins or orbitals brings, so the crystal may be unstable against one.", "Through its 9 F, Ca shares a face with 1 Ca, an edge with 1 Ca, and corners with 3 As. Through its 6 F, As shares corners with 6 Ca.", "The relaxed crystal is itself among the listed phases, one from the Materials Project, and the Materials Project or the COD lists a sample in its space group.", "No moments survive from a start with parallel spins.", "The band gap is direct, at Γ."]}, "run_times": {"relaxation_and_ground_state": ["The learned potential PET-MAD, first guess at the structure, which DFT may not use (80 atoms): 16 s on 4 vCPUs (Intel Xeon).", "r²SCAN single point, 3 runs (80 atoms): from 22 s to 46 s (both of those: 16 k-points, spin-polarised) on 16 vCPUs, summing to 98 s.", "r²SCAN relaxation, 2 runs (80 atoms): 19 s (8 k-points, 7 steps) and 25 s (16 k-points, 6 steps) on 16 vCPUs (AMD EPYC).", "r²SCAN single point with band energies, 2 runs (80 atoms, 16 k-points): 18 s (bands at 3 k-points) and 30 s (bands at 15 k-points) on 16 vCPUs (AMD EPYC).", "Together these used 52 vCPU-minutes."]}}